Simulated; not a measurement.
{"fragment": "CH3N(C)CH2CH2N", "formula": "C4H7N2", "face": "NiAl(110)", "about": "Part of a network of reactions for the thermal atomic layer deposition of NiAl on itself. The slab was cut from the crystal at rev-vdW-DF2's lattice (a = 2.881 Å), and is 6.2 Å thick, with its lowest 50% of atoms held and Al and Ni outermost. In rev-vdW-DF2 it had the lowest surface energy of 8 endings of 5 low-index faces that aren't polar, each in its smallest cell, at chemical potentials midway between those of the film's equilibria with its two neighbouring solids. In rev-vdW-DF2's tests of this slab with Cl, CO and an adatom, a finer k-mesh than the energies' moved an energy of adsorption by up to 0.02 eV (1.2%), a wider cell (where the site was the same) by 0.01 eV (1.1%), and more held layers by 0.04 eV (2.9%), where the percentages are of those energies' mean size.", "method": "Plane-wave PAW DFT. rev-vdW-DF2 made the structures and vibrations, from starts that learned potentials proposed, and r²SCAN+rVV10, optB88-vdW and RPBE are single points on those structures. optB88-vdW is close kin to rev-vdW-DF2, so their agreement shows little, and RPBE has no dispersion, so it binds large fragments too weakly. A star marks what is adsorbed. Each fragment is alone in its cell on a clean face, where a film that grows is crowded and rough. Energies are electronic, with no zero-point energy unless they say so. The slab is Al32Ni32, with its lowest 32 atoms held, in a cell of 0.94 nm² by 25 Å, with a dipole correction. Its k-mesh is 2×2 shifted for structures and 3×3 for energies, which are extrapolated from a Gaussian smearing of 0.2 eV. Each energy had a search for lower electronic states. rev-vdW-DF2's also tested for a magnet, and the other methods have spin only where it found one. Free molecules and solids were relaxed in rev-vdW-DF2 too, in cells and meshes of their own, and each method has one cutoff for them and the slab. Atoms count as bonded within 1.22 times the sum of their covalent radii plus 0.1 Å, and hollows of different stacking aren't told apart. Wavenumbers are with the slab held still, so by the reduced mass the stretch of a bond to one of its atoms is too low, by up to about half where that atom is much the lighter.", "search": "The learned potential PET-MAD relaxed 112 starts, which were made by docking it at random sites. It then tried 96 changes to the lowest. Another learned potential relaxed 144 more starts. DFT relaxed 5 of the proposed structures.", "known_errors": ["Against 9 binding energies of H, O and small molecules on Ru, Rh and Ir, derived from measurements, the mean absolute error was 0.33 eV (29% of the mean size) in rev-vdW-DF2, 0.49 (43%) in r²SCAN+rVV10, 0.33 (29%) in optB88-vdW and 0.29 (25%) in RPBE. In rev-vdW-DF2, all of them were too strong. RPBE's error is mostly that of NH₃ and two alkanes, which it binds too weakly or not at all. In rev-vdW-DF2, 7 differences between them of over 0.2 eV (0.61 on average) were 25% off, and 100% had the right sign. So rev-vdW-DF2 missed our pass mark (0.2 eV and 25%, with differences under 50% off and 85% right in sign). Trends between faces are barely tested. No measured case had a halogen, a precursor or a large ligand, or was on Mo or a compound.", "A random 75 early fragments were searched again, about three times as hard and from another seed. In rev-vdW-DF2 that found a state over 0.1 eV lower (3% of a mean formation energy) in 6 of them, by at most 0.8 eV. The larger ones among them had had about 50 to 65 starts on PET-MAD, where later ones have 112."], "first_starts_that_became_something_else_on_PET-MAD": {"cyclo[CH2CH2N(CH3)CN]*": 14, "CH3N(C)CH2CHN* + H*": 12, "CH3N(C)CH2CN* + 2 H*": 2, "cyclo[CH2CH2N(C)CH2NH]*": 1}, "formation_energy_eV": {"reaction": "4 CH4(g) + 2 NH3(g) → CH3N(C)CH2CH2N* + 7.5 H2(g)", "rev-vdW-DF2": 4.45, "r²SCAN+rVV10": 4.96, "optB88-vdW": 4.34, "RPBE": 6.61, "range": "2.27 eV, 45% of their mean size (0.62 eV without RPBE)", "signs": "agree"}, "in_rev-vdW-DF2": {"bonded": "C to 1 Al and 2 Ni; N to 2 Al and 1 Ni", "bonds_to_the_slab_Å": {"C1–Ni(s)": [1.89, 1.97], "C1–Al(s)": [2.08], "N13–Al(s)": [1.89, 1.93], "N13–Ni(s)": [2.04]}, "own_bonds_Å": {"C1–N2": 1.35, "N2–C3": 1.46, "N2–C7": 1.46, "C7–C10": 1.54, "C10–N13": 1.46}, "bader_charge_e": -1.93, "bader_charges_e": {"C1": -0.33, "N2": -1.08, "C3": 0.32, "C7": 0.34, "C10": 0.35, "N13": -1.64}, "work_function_eV": {"clean": 4.89, "with_it": 3.69}, "d_band_centre_of_the_bonded_atoms_when_clean_eV": -1.53, "largest_move_of_a_slab_atom_Å": 0.32, "wavenumbers_cm-1": "86 114 146 172 210 243 294 320 368 446 472 511 593 635 806 874 950 1008 1045 1076 1083 1148 1214 1222 1294 1308 1340 1396 1419 1421 1438 1447 2887 2895 2922 2934 2982 2994 3038", "poses_and_their_eV_above_it_on_the_structures_mesh": [["C to 1 Al and 2 Ni; N to 2 Al and 1 Ni", 0.0], ["C to 2 Al and 1 Ni; N to 2 Al and 1 Ni", 0.02], ["C to 2 Al and 2 Ni; N to 2 Al and 1 Ni", 0.03], ["C to 2 Al and 2 Ni; N to 1 Al and 2 Ni", 0.3], ["C to 1 Al and 2 Ni; N to 2 Al and 2 Ni", 0.4]], "structure_Å": "C1 0.00 0.00 1.15; N2 0.20 -0.11 2.48; C3 -0.10 -1.34 3.20; H4 -0.97 -1.82 2.74; H5 -0.31 -1.11 4.25; H6 0.75 -2.06 3.14; C7 1.19 0.77 3.08; H8 0.99 1.80 2.74; H9 1.12 0.72 4.18; C10 2.60 0.36 2.60; H11 3.31 1.14 2.93; H12 2.90 -0.58 3.09; N13 2.63 0.20 1.15; Al(s) -1.30 1.13 -0.01; Ni(s) -0.41 -1.36 -0.09; Ni(s) 1.18 1.16 0.09; Al(s) 3.82 1.08 -0.02; Al(s) 2.17 -1.31 0.05"}, "run_times": ["a search for a fragment's poses with the learned potential PET-MAD (77 atoms): 624 s on 16 vCPUs (AMD EPYC).", "relaxations with a learned potential, and not DFT (77 atoms): 33 s on one shared H100.", "rev-vdW-DF2 relaxation of a slab, 6 runs (64 to 77 atoms): 23 to 326 s each on 16 vCPUs (AMD EPYC, Intel Xeon).", "rev-vdW-DF2 single point on a slab, with a search for lower electronic states, 4 runs (64 to 77 atoms): 12 to 712 s each on 16 vCPUs (AMD EPYC, Intel Xeon).", "r²SCAN+rVV10 single point on a slab, with a search for lower electronic states, 2 runs (64 to 77 atoms): 68 to 205 s each on 16 vCPUs (AMD EPYC, Intel Xeon).", "optB88-vdW single point on a slab, with a search for lower electronic states, 2 runs (64 to 77 atoms): 25 to 65 s each on 16 vCPUs (AMD EPYC, Intel Xeon).", "RPBE single point on a slab, with a search for lower electronic states, 2 runs (64 to 77 atoms): 17 to 64 s each on 16 vCPUs (AMD EPYC, Intel Xeon).", "rev-vdW-DF2 force constants of an adsorbate by finite differences in the DFT code, 3 runs (77 atoms): 344 to 1,531 s each on 16 vCPUs (Intel Xeon)."]}